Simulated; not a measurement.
{"formula": "Pb3O2(SeO3)", "space_group": "Cmc2_1", "property": "spontaneous polarisation and its reversal", "method": {"name": "r²SCAN+rVV10, with a search for a non-polar structure from which the Berry phase could be followed, at 0 K", "program": "The DFT code, with our own scripts for that search", "known_error": "In our tests on eight crystals a second program repeated the reference's energy within about 4 meV per atom, but those references all had sound paths to their crystals, and lay less than 200 meV per atom above them."}, "notes": ["The reference was relaxed with its symmetry held, and is given with its own axes, origin and order of sites.", "References were sought only in the crystal's primitive cell. An antipolar order that needs a larger cell wasn't tried, and could lie far lower, even below the crystal.", "The values leave out spin–orbit coupling.", "The remaining notes are on the crystal's structure and ground state.", "The gap in r²SCAN+rVV10 is typically 20 to 30% too narrow, by our tests.", "With spin–orbit coupling a gap in r²SCAN+rVV10 is usually too narrow, so it needn't be nearer the real one than the gap without."], "caution": "Some of these results are doubtful; see the notes after them.", "values": {"spontaneous_polarisation_μC_per_cm2": null, "switching_barrier_upper_bound_meV_per_atom": null, "polar_well_depth_upper_bound_meV_per_atom": null, "ideal_switching_field_upper_bound_MV_per_cm": null, "reference_energy_above_the_crystal_meV_per_atom": 234, "reference_structure": {"space_group": "Cmcm", "cell": {"a": 11.541, "b": 9.682, "c": 5.539}, "sites": [["Pb", "4c", 0, 0.1299, 0.25], ["Pb", "8g", 0.2311, 0.8734, 0.25], ["Se", "4c", 0, 0.5754, 0.25], ["O", "4c", 0, 0.7494, 0.25], ["O", "8e", 0.1218, 0, 0], ["O", "8g", 0.1571, 0.5719, 0.25]]}}, "structure": {"cell": {"a": 10.523, "b": 10.64, "c": 5.728}, "sites": [["Pb", "4a", 0, 0.1182, 0], ["Pb", "8b", 0.2469, 0.1146, 0.4993], ["Se", "4a", 0, 0.3721, 0.5542], ["O", "4a", 0, 0.2198, 0.4664], ["O", "8b", 0.1284, 0.4308, 0.4063], ["O", "8b", 0.134, 0.0026, 0.2364]], "relaxed_in": "r²SCAN+rVV10", "starting_structure": "a measured one from the Crystallography Open Database"}, "ground_state": {"method": "r²SCAN+rVV10", "program": "dft", "energy_above_hull_meV_per_atom": 0, "magnetic_order": "none"}, "notes_on_the_results": {"notes": ["No polarisation or barrier is given. The reference is a non-polar structure halfway to the reversed crystal, but it has no gap, or one under 0.15 eV, in r²SCAN+rVV10 (whose gaps are usually too narrow). Each atom is taken straight to a nearby place of its kind in the reversed copy, so routes on which a group turns far, and most on which layers slide, aren't tried.", "With no path to it, a reference this high says little of how firmly the crystal is polar, and no depth is given for the polar well.", "The search went on to far references, which take a large shear, or a shift of over 1.2 Å for some atom or 0.56 Å as a root mean square, but any that DFT was given couldn't be relaxed, or changed too far as it relaxed."]}, "run_times": {"this_property": ["r²SCAN+rVV10 relaxation, 6 runs (18 atoms): from 11 s (120 k-points, 2 steps) to 50 s (36 k-points, 30 steps) on 16 vCPUs (AMD EPYC), summing to 2.5 min.", "r²SCAN+rVV10 single point with band energies, 3 runs (18 atoms, 144 k-points): from 13 s (bands at 28 k-points) to 41 s (bands at 446 k-points) on 16 vCPUs (AMD EPYC), summing to 74 s.", "r²SCAN+rVV10 single point (18 atoms, 140 k-points): 18 s on 16 vCPUs (AMD EPYC).", "Together these used 65 vCPU-minutes."]}}